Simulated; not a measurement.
{"formula": "YCuMnTe3", "space_group": "Cmcm", "property": "band gap", "method": {"name": "HSE06, without phonons or spin–orbit coupling", "program": "dft", "known_error": "In our tests on 44 magnetic insulators of 3d metals, HSE06 missed the measured gap, mostly an edge of absorption, by 0.7 eV on average, and was usually too wide."}, "notes": ["Spin–orbit coupling, which is left out, may narrow this gap.", "In our tests on 257 tellurides, it took 0.2 eV off the gap in the median, and up to 0.6.", "HSE06 can hold up moments and open a false gap in a compound that is really a metal, as many with one d electron or a mixed valence are.", "HSE06 with spin–orbit coupling isn't set up here for magnets.", "Coordinates of k are in the reciprocal axes of the conventional cell.", "The remaining notes are on the crystal's structure and ground state.", "The ground state's two gaps alone don't show whether spin–orbit coupling has inverted the bands.", "r²SCAN+rVV10 can choose the wrong magnetic order, or give one to a crystal that really has none."], "structure": {"cell": {"a": 4.131, "b": 14.502, "c": 11.302}, "sites": [["Y", "4a", 0, 0, 0], ["Cu", "4c", 0, 0.479, 0.25], ["Mn", "4c", 0, 0.8669, 0.25], ["Te", "4c", 0, 0.0857, 0.25], ["Te", "8f", 0, 0.3527, 0.0742]], "relaxed_in": "r²SCAN+rVV10", "starting_structure": "a calculated one from the Open Quantum Materials Database"}, "values": {"band_gap_eV": 0.78, "gap_type": "indirect, but nearly direct", "valence_top_at": "Γ", "conduction_bottom_at": "zone-boundary point k = (0, 1, 0)", "least_direct_gap_eV": 0.8, "least_direct_gap_at": "zone-boundary point k = (0, 1, 0)", "band_gap_with_spin_orbit_eV": null}, "ground_state": {"method": "r²SCAN+rVV10", "program": "dft", "energy_above_hull_meV_per_atom": 83, "band_gap_eV": 0.37, "band_gap_with_spin_orbit_eV": 0.22, "magnetic_order": "antiferromagnetic"}, "run_times": {"this_property": ["HSE06 single point with band energies, 2 runs (12 atoms, 24 k-points, bands at 4 k-points, spin-polarised): 60 to 71 s each on 16 vCPUs (AMD EPYC).", "PBEsol+U single point, 2 runs (12 atoms, 10 k-points, spin-polarised): 10 to 13 s each on 4 vCPUs (AMD EPYC).", "PBEsol+U search for the lowest filling of the orbitals (12 atoms, 10 k-points, spin-polarised, light settings): 17 s on 4 vCPUs (AMD EPYC).", "Together these used 38 vCPU-minutes."]}}